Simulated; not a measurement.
{"kind": "a ferroelectric domain wall in a random alloy", "material": "Al₀.₅₀₀Mg₀.₂₅₀Si₀.₂₅₀N", "phase": "wurtzite (P6₃mc), whose non-polar parent has flat hexagonal layers. That phase is assumed, and needn't be the stable one, nor switch in practice", "condition": "on its own relaxed lattice", "wall": "180° wall on (10-10), the zigzag inversion boundary IDB*", "method": "Plane-wave PAW DFT at 0 K, with no applied field and no zero-point energy, in the DFT code, whose builds are named with the runs below. The main method is r²SCAN+rVV10, on whose forces the structures were relaxed. The periodic cell has 216 sites and two walls, and is 24 Å long. It holds one random arrangement (number 1), with the guests spread evenly over the planes, and its lattice is the single domain's, relaxed in the host's shape. The wall's energy is the mean of four walls, from two cells in which the domains have changed places, so that the alloy's local preference for either domain cancels. One wall was then put at four places, 2.7 Å apart, which climbing elastic bands join, with the wall held flat, so that all the rows of atoms in one plane reverse together. A wall that moves row by row meets lower barriers. The learned potential PET-MAD proposed starts and steps. It relaxed 6 shaken copies of each single domain, 11 of each place of the wall and several starting paths for each band, and DFT tried the lowest. A copy of a single domain in which a row had reversed wasn't counted, though in a rich alloy one can be lower. The values in r²SCAN, PBEsol, LDA and HSE06 are single points on the main method's structures, stretched as each one's lattice of the pure host is, which tend to agree better than separate relaxations would. In a rich alloy the pure host's stretch leaves the other methods under stress. The DFT code's energies are on a shifted 2×2×1 k-mesh, at a cutoff of 540 eV (510 in HSE06). Its search for lower electronic states was on for each of those points, which were closed shells, without spin.", "numerical_checks": "One arrangement in a small cell is only a sample. Along one series of AlScN the wall's energy strayed from a smooth trend by up to about 20%. Barriers hold only for the cell that is named, since in AlN eight lone defects' effects on one changed by 100% of their mean size, on average, in a cell of twice the area.", "series": ["The 180° wall on (10-10), the zigzag inversion boundary IDB*, in AlN alloyed with Mg and Si in the ratio 1:1, in arrangement 1, changing the share of its Al that is replaced", "The 180° wall on (10-10), the zigzag inversion boundary IDB*, in AlN with about 50% of its Al replaced, in arrangement 1, changing the guests"], "lab_check": "No measured barrier or binding energy was found, nor any directly measured wall energy, so those are unchecked. The main method met five of six marks on walls' structure and gap, which were set beforehand. At GaN's (10-10) wall one domain's Ga layers lie 7.5 pm along c from the other's N layers, against a measured 8 ± 1 (7% less), and the wall expands by 4.7 pm, against 0 ± 4, which is the miss (1.7% of the planes' spacing; Labat et al., doi:10.1021/acsnano.5b03857). That plane is lower than (11-20), as is seen. The gap there is unchanged within 0.4%, where luminescence suggests a fall of 0.55% (arXiv:1607.04036). That met its mark only barely, so small changes of a gap shouldn't be trusted. In GaN with 31% Sc, the steps between facing columns are 2% larger for the metals, and 15% smaller for N, than those imaged in a film that its authors modelled at that share (arXiv:2312.08645).", "wall_energy_mJ_per_m2": {"r²SCAN+rVV10": 226, "r²SCAN": 215, "PBEsol": 220, "LDA": 233, "HSE06": 216}, "mean_barrier_of_the_three_steps_in_both_directions_mJ_per_m2": {"r²SCAN+rVV10": 504, "r²SCAN": 506, "PBEsol": 464, "LDA": 479, "HSE06": 505}, "agreement": "The methods agree on the sign of the wall's energy, and span 8% of the largest value. The methods agree on the sign of the mean barrier to one step of the wall, and span 8% of the largest value.", "frame": "The wall lies in the xy plane, with the domain A above it and B below, and a step moves it upwards, so that B grows. From the non-polar parent, A's cations are shifted against its anions towards +x, and B's towards −x, and at a 90° wall both towards +z as well. A row is a line of atoms along x.", "steps": [{"band": 1, "cations_in_the_rows_that_reverse": {"Mg": 3, "Al": 6, "Si": 3}, "barrier_upwards_and_downwards_eV": {"r²SCAN+rVV10": [3.669, 2.737], "r²SCAN": [3.684, 2.757], "PBEsol": [3.363, 2.472], "LDA": [3.419, 2.525], "HSE06": [3.661, 2.73]}}, {"band": 2, "cations_in_the_rows_that_reverse": {"Al": 6, "Mg": 3, "Si": 3}, "barrier_upwards_and_downwards_eV": {"r²SCAN+rVV10": [3.285, 3.411], "r²SCAN": [3.287, 3.418], "PBEsol": [3.065, 3.18], "LDA": [3.126, 3.247], "HSE06": [3.272, 3.418]}}, {"band": 3, "cations_in_the_rows_that_reverse": {"Al": 6, "Mg": 3, "Si": 3}, "barrier_upwards_and_downwards_eV": {"r²SCAN+rVV10": [2.624, 1.903], "r²SCAN": [2.65, 1.933], "PBEsol": [2.45, 1.769], "LDA": [2.482, 1.78], "HSE06": [2.651, 1.921]}}], "in_r²SCAN+rVV10": {"lattice_Å": {"a": 3.118, "c": 4.994}, "shift_between_the_domains_as_a_share_of_the_pure_host's": 1.006, "wall's_area_in_the_cell_Å2": 93.4, "pure_host's_wall_energy_mJ_per_m2": 257, "bonds_and_charges": {"about": "An ion's neighbours are the counter-ions within 1.27 times the mean of its three shortest bonds.", "in_a_single_domain": {"Al": {"ions_by_number_of_neighbours": {"4": 54}, "shortest_mean_longest_bond_Å": [1.751, 1.896, 2.106], "least_and_most_Bader_charge": [2.49, 2.51]}, "N": {"least_and_most_Bader_charge": [-2.5, -2.4]}, "Mg": {"ions_by_number_of_neighbours": {"4": 27}, "shortest_mean_longest_bond_Å": [1.921, 2.034, 2.212], "least_and_most_Bader_charge": [1.69, 1.7]}, "Si": {"ions_by_number_of_neighbours": {"4": 27}, "shortest_mean_longest_bond_Å": [1.65, 1.783, 1.965], "least_and_most_Bader_charge": [3.11, 3.17]}}, "within_2.9_Å_of_the_walls": {"Al": {"ions_by_number_of_neighbours": {"4": 24}, "shortest_mean_longest_bond_Å": [1.743, 1.887, 2.059], "least_and_most_Bader_charge": [2.5, 2.51]}, "N": {"least_and_most_Bader_charge": [-2.5, -2.41]}, "Mg": {"ions_by_number_of_neighbours": {"4": 12}, "shortest_mean_longest_bond_Å": [1.912, 2.035, 2.256], "least_and_most_Bader_charge": [1.69, 1.7]}, "Si": {"ions_by_number_of_neighbours": {"4": 12}, "shortest_mean_longest_bond_Å": [1.679, 1.775, 1.933], "least_and_most_Bader_charge": [3.11, 3.18]}}}}, "gap_on_the_k-mesh,_which_misses_Γ,_in_a_single_domain_and_with_the_walls_eV": {"r²SCAN+rVV10": [3.79, 3.84], "HSE06": [4.6, 4.66]}, "structure_in_r²SCAN+rVV10": {"about": "The atoms within 2.9 Å of the plane where the domains were joined, in Å.", "cell": [[9.988, 0.0, 0.0], [0.0, 9.353, 0.0], [0.007, 1.607, 24.262]], "atoms": ["Mg -0.336 6.272 -1.767", "N 2.847 6.386 -1.760", "Al -0.281 -0.027 -1.838", "N 2.598 0.065 -1.774", "Si -0.314 3.142 -1.806", "N 2.774 2.931 -1.754", "Al 4.644 6.171 -1.798", "N 7.573 6.354 -1.757", "Mg 4.604 0.037 -1.840", "N 7.662 -0.106 -1.885", "Al 4.644 3.088 -1.708", "N 7.865 3.060 -1.868", "Al 2.130 7.825 -0.915", "N 0.249 7.922 -0.820", "Si 2.115 1.506 -0.960", "N 0.303 1.644 -1.107", "Mg 2.138 4.707 -0.951", "N -0.027 4.508 -0.866", "Si 7.080 7.777 -0.975", "N 5.320 7.748 -0.791", "Al 7.164 1.560 -0.926", "N 5.381 1.620 -1.045", "Al 7.268 4.684 -0.915", "N 5.330 4.655 -0.972", "Al 0.329 7.814 0.980", "N 2.294 7.864 1.048", "Mg 0.141 1.580 0.958", "N 2.378 1.342 0.773", "Al 0.304 4.691 0.955", "N 2.115 4.851 0.987", "Si 5.330 7.748 0.973", "N 7.170 7.753 0.925", "Mg 5.254 1.592 0.930", "N 7.469 1.561 0.908", "Al 5.304 4.666 0.911", "N 7.257 4.813 1.013", "Si 2.797 9.348 1.774", "N -0.329 9.211 1.906", "Mg 2.781 3.165 1.784", "N -0.260 3.276 1.950", "Al 2.828 6.222 1.844", "N -0.444 6.282 1.683", "Al 7.871 9.378 1.802", "N 4.708 9.124 1.954", "Al 7.869 3.149 1.871", "N 4.750 3.243 1.753", "Si 7.860 6.243 1.785", "N 4.786 6.329 1.760"]}, "run_times": ["r²SCAN+rVV10 relaxation of the unit cell, with starts or steps proposed by the learned potential PET-MAD, and its Berry phases (4 atoms): 26 s on 8 vCPUs (AMD EPYC).", "r²SCAN+rVV10 relaxations and elastic bands of a clean wall in the DFT code, with starts or steps proposed by the learned potential PET-MAD (36 atoms): 259 s on 8 vCPUs (AMD EPYC).", "r²SCAN+rVV10 single points, with a search for lower electronic states (36 atoms): 39 s on 8 vCPUs (AMD EPYC).", "r²SCAN+rVV10 relaxations of the alloy's two single domains, in the DFT code, with starts or steps proposed by the learned potential PET-MAD (216 atoms): 483 s on 16 vCPUs (AMD EPYC 9755).", "r²SCAN+rVV10 relaxations of the alloy with the wall at one place, in the DFT code, with starts or steps proposed by the learned potential PET-MAD, 5 runs (216 atoms): 285 to 426 s each on 16 vCPUs (Intel Xeon).", "r²SCAN+rVV10 elastic bands of one step of the wall, in the DFT code, with starts or steps proposed by the learned potential PET-MAD, 3 runs (216 atoms): 2,235 to 3,636 s each on 16 vCPUs (AMD EPYC, Intel Xeon).", "r²SCAN+rVV10 single points, with a search for lower electronic states (216 atoms): 1,178 s on 16 vCPUs (Intel Xeon).", "r²SCAN relaxation of the unit cell, with starts or steps proposed by the learned potential PET-MAD, and its Berry phases (4 atoms): 22 s on 8 vCPUs (AMD EPYC).", "r²SCAN single points, with a search for lower electronic states (216 atoms): 1,002 s on 16 vCPUs (Intel Xeon).", "PBEsol relaxation of the unit cell, with starts or steps proposed by the learned potential PET-MAD, and its Berry phases (4 atoms): 20 s on 8 vCPUs (AMD EPYC).", "PBEsol single points, with a search for lower electronic states (216 atoms): 313 s on 16 vCPUs (Intel Xeon).", "LDA relaxation of the unit cell, with starts or steps proposed by the learned potential PET-MAD, and its Berry phases (4 atoms): 17 s on 8 vCPUs (AMD EPYC).", "LDA single points, with a search for lower electronic states (216 atoms): 204 s on 16 vCPUs (AMD EPYC).", "HSE06 relaxation of the unit cell, with starts or steps proposed by the learned potential PET-MAD (4 atoms): 19 s on 8 vCPUs (AMD EPYC).", "HSE06 single points, with a search for lower electronic states (216 atoms): 8,619 s on 16 vCPUs (Intel Xeon)."]}